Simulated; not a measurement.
{"formula": "La4Ge3S12", "space_group": "R3c", "property": "large polarons", "method": {"name": "r²SCAN, by Fröhlich's model and Feynman's solution of it, from the band masses, the Born charges and the vibrations at Γ", "program": "dft", "known_error": "In our tests on six simple semiconductors and halides, the electrons' coupling lay within 20% of the value that follows from measurements in five (listed by Devreese, arXiv:cond-mat/0004497) and was half of it in CuCl (whose measured phonon we took from memory), and holes, edges of d or f bands and compounds of Pb, Bi or Po weren't tested."}, "notes": ["Masses are in electron masses, at the polar phonons' energy from each band edge, and α is the Fröhlich coupling. The model leaves out short-range forces, which can trap a carrier whatever its α.", "Here k is in the reciprocal vectors of the cell that is given.", "The remaining notes are on the crystal's structure and ground state.", "The gap in r²SCAN is typically 20 to 30% too narrow, by our tests."], "caution": "Some of these results are doubtful; see the notes after them.", "structure": {"cell": {"a": 19.599, "c": 8.142}, "sites": [["La", "6a", 0, 0, 0], ["La", "18b", 0.0032, 0.2311, 0.2056], ["Ge", "18b", 0.1462, 0.4667, 0.3222], ["S", "18b", 0.0633, 0.3946, 0.5182], ["S", "18b", 0.0857, 0.2011, 0.501], ["S", "18b", 0.1242, 0.0606, 0.7506], ["S", "18b", 0.1539, 0.3794, 0.1645]], "relaxed_in": "r²SCAN", "starting_structure": "a calculated one from the Materials Project"}, "values": {"electron_frohlich_coupling": null, "electron_polaron_binding_meV": null, "electron_polaron_mass_m_e": null, "hole_frohlich_coupling": null, "hole_polaron_binding_meV": null, "hole_polaron_mass_m_e": null, "mean_longitudinal_polar_phonon_meV": null}, "ground_state": {"method": "r²SCAN", "program": "dft", "energy_above_hull_meV_per_atom": 0, "magnetic_order": "none"}, "notes_on_the_results": {"notes": ["A polar vibration is so soft that the coupling depends on small errors in the forces. The lowest polar one lies at 22 cm⁻¹, and its kinetic energy is 72% La and 22% S. Adding (2.5 meV)² to the square of each vibration's energy changes the coupling by more than our limit of 8%.", "ε∞ is 6.42 and ε₀ is 22.6, and 1/ε∞ − 1/ε₀, as a mean over directions, is 0.111. The longitudinal polar modes that screen most lie between 4 and 52 meV. One mean stands for them only roughly. Of all this, only ε∞ counts as a value.", "Electrons, at a point near k = (0.7, 0.06, 0.15): the conductivity mass is 2.0, and α uses ⟨√m⟩² = 2.1. Summed over the polar modes, α is 4.80, and with a mean phonon of 19 meV the length √(ħ/2mω) is 9.8 Å. The polaron is bound by 98.0 meV, and its mass is 9.7. With the band's anisotropy, the coupling is taken to add to the polaron's mass as α = 5.36 would in a round band. By direction and band, the masses run from about 1.2 to 3.7 or more, so one mass stands for them only roughly. None of these numbers for the electrons counts as a value, since they rest on that soft vibration.", "Holes, at Γ: the conductivity mass is 1.9, and α uses ⟨√m⟩² = 1.5, over 2 bands. Summed over the polar modes, α is 4.04, and with a mean phonon of 19 meV the length √(ħ/2mω) is 11.3 Å. The polaron is bound by 83.1 meV, and its mass is 5.9. With the band's anisotropy, the coupling is taken to add to the polaron's mass as α = 4.56 would in a round band. The bands' mixing, which is left out, would make the polaron heavier. By direction and band, the masses run from about 0.33 to 3.2 or more, so one mass stands for them only roughly. None of these numbers for the holes counts as a value, since they rest on that soft vibration."]}, "run_times": {"this_property": ["r²SCAN DFPT Γ-point phonons, permittivity and Born charges with their ground state (38 atoms, 20 k-points, further k-points of its own for the field's response): 3.9 min on 16 vCPUs (AMD EPYC).", "r²SCAN DFPT Γ-point phonons with their ground state (38 atoms, 112 k-points): 14 min on 16 vCPUs (AMD EPYC).", "r²SCAN single point with band energies, 3 runs (38 atoms, 3×3×3 k-mesh): from 27 s (bands at 1 k-point) to 4.9 min (bands at 393 k-points) on 16 vCPUs, summing to 6.5 min.", "Together these used 6.6 vCPU-hours."]}}